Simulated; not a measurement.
{"formula": "Pb2GeF8", "space_group": "C2/m", "property": "Bader charges", "method": {"name": "r²SCAN, with Bader's analysis of the density", "program": "our DFT code", "known_error": "In our tests on over 100 crystals, our DFT code's and VASP's mean charges of an element differed by 0.01 e in the median, and by about 0.3 e at most, in perchlorates, where our DFT code's match a calculation with all the electrons."}, "notes": ["A Bader charge is not an oxidation state: in a salt it's usually smaller, and in an alloy it also counts how the atoms share the space.", "Our own script averages the atoms' charges, and gives any maximum of the density on a bond between two like atoms of a non-metal or metalloid to those atoms.", "The values leave out spin–orbit coupling.", "The remaining notes are on the crystal's structure and ground state.", "Without spin–orbit coupling, the gap in r²SCAN of a halide of Tl or Pb is typically about 10% too narrow.", "With spin–orbit coupling a gap in r²SCAN is usually too narrow, so it needn't be nearer the real one than the gap without."], "values": {"mean_charges_e": {"Pb": 1.66, "Ge": 2.81, "F": -0.77}, "mean_basin_volumes_Å3": {"Pb": 21.4, "Ge": 5.5, "F": 15.2}}, "structure": {"cell": {"a": 10.202, "b": 7.461, "c": 4.755, "beta": 108.64}, "sites": [["Pb", "4i", 0.3409, 0, 0.6582], ["Ge", "2a", 0, 0, 0], ["F", "4i", 0.1116, 0, 0.7818], ["F", "4i", 0.4164, 0, 0.1902], ["F", "8j", 0.109, 0.1717, 0.2361]], "relaxed_in": "r²SCAN", "starting_structure": "a calculated one from the Alexandria database"}, "ground_state": {"method": "r²SCAN", "program": "our DFT code", "energy_above_hull_meV_per_atom": 8, "magnetic_order": "none"}, "run_times": {"this_property": ["Our DFT code, r²SCAN single point with Bader charges (11 atoms, 224 k-points): 26 s on 4 vCPUs (Intel Xeon)."]}}